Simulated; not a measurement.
{"formula": "Sc4AuCSb", "space_group": "Cmcm", "property": "Mössbauer parameters", "of": {"nucleus": "197Au"}, "method": {"name": "r²SCAN", "program": "dft", "known_error": "Those of linear gold(I) were 11 to 38% too small, and those of square-planar gold(III) up to 1.9 mm/s off, most of all where the measured one is near zero."}, "notes": ["Spin–orbit coupling is left out, which can move the gradients at and beside Au and Sb. In our tests it moved some heavy elements' by next to nothing, and Bi's in Bi₂Se₃ by over half.", "The line was fitted to shifts from −1.47 to +2.45 mm/s, so one outside that range may be further off."], "structure": {"cell": {"a": 6.32, "b": 14.214, "c": 6.273}, "sites": [["Sc", "4c", 0, 0.0803, 0.25], ["Sc", "4c", 0, 0.4054, 0.25], ["Sc", "8d", 0.25, 0.25, 0], ["Au", "4c", 0, 0.8848, 0.25], ["C", "4c", 0, 0.2478, 0.25], ["Sb", "4c", 0, 0.6087, 0.25]], "relaxed_in": "r²SCAN", "starting_structure": "a calculated one from the Alexandria database"}, "values": {"sites": {"Au": {"isomer_shift_mm_per_s": null, "quadrupole_splitting_mm_per_s": 4.16, "Vzz_1e21_V_per_m2": 38.3, "asymmetry": 0.39, "Vzz_axis": "along b (towards a neighbouring Sc)"}}}, "ground_state": {"method": "r²SCAN", "program": "dft", "energy_above_hull_meV_per_atom": 35, "magnetic_order": "none"}, "notes_on_the_results": {"notes": ["The parameters are for atoms at rest. Velocities are for the γ ray of 77.3 keV. The splitting has the sign of eQVzz, for the ground level's tabulated quadrupole moment Q of +547 mb (Stone, IAEA, INDC(NDS)-0833, 2021).", "At Au the isomer shift comes out as +6.03 mm/s.", "By Löwdin's projections in the DFT code, Au's d orbitals hold 9.60 electrons, and dxy + dx²−y² − (dxz + dyz)/2 − dz² is +0.02, with z along the axis of Vzz. These counts move charge from anions to cations, so they compare only between sites with like neighbours, and to about 0.03 electron. A positive imbalance makes Vzz more positive, but uneven p orbitals, which aren't counted, often outweigh it.", "The isomer shift is against a source in Pt, from the density at the nucleus by a straight line that is fitted to the measured shifts of 12 sites. It misses those by nearly a fifth of their range, so the shift isn't given as a value."]}, "run_times": {"this_property": ["r²SCAN single point with electric field gradients (14 atoms, 720 k-points): 1.7 min on 4 vCPUs (Intel Xeon).", "r²SCAN single point with electric field gradients on a coarser k-mesh as a check (14 atoms, 320 k-points): 29 s on 4 vCPUs (Intel Xeon).", "r²SCAN single point (14 atoms, 320 k-points): 21 s on 16 vCPUs (AMD EPYC).", "Together these used 14 vCPU-minutes."]}}